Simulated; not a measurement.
{"formula": "Ti3VGa2", "space_group": "Cmmm", "property": "relaxed structure and formation energy", "method": {"name": "r²SCAN", "program": "dft", "known_error": "On magnetic metals in our tests, it missed measured formation enthalpies by 0.08 eV per atom and volumes by 2% on average. Its competing phases and elements may have used any of our builds. Put on one zero, their energies agreed within 0.13 meV per atom in nine of ten, but about one magnetic run in fifty ended in another state."}, "notes": ["A learned potential took the relaxation's first steps, and DFT finished it. No distortion of lower symmetry was looked for, except any that an order of spins or orbitals brings, so the crystal may be unstable against one.", "The hull is built from a list of measured and predicted phases of these elements, in the same method. Most of those were relaxed by a learned potential and then loosely by DFT, which in a few left the potential's cell as it was.", "In our tests the cohesive energies of 22 transition metals missed by 0.4 eV per atom on average, and a compound carries its elements' errors in proportion.", "The states at the Fermi level are averaged over about 0.1 eV.", "A label such as Ti1 counts that element's sites, in the structure's order.", "The formation energy is relative to ω-Ti (lower in r²SCAN than its usual form), bcc V and α-Ga.", "r²SCAN can give a metal moments that are too large, or that the real one lacks, and can choose the wrong order."], "structure": {"cell": {"a": 4.175, "b": 12.844, "c": 3.493}, "sites": [["Ti", "2a", 0, 0, 0], ["Ti", "4i", 0, 0.3303, 0], ["V", "2c", 0.5, 0, 0.5], ["Ga", "4j", 0, 0.1561, 0.5]], "relaxed_in": "r²SCAN", "before_relaxation": {"source": "a calculated one from the Alexandria database", "space_group": "Cmmm", "cell": {"a": 4.14, "b": 12.969, "c": 3.477}, "sites": [["Ti", "2a", 0, 0, 0], ["Ti", "4i", 0, 0.3319, 0], ["V", "2c", 0.5, 0, 0.5], ["Ga", "4j", 0, 0.1568, 0.5]]}}, "values": {"formation_energy_eV_per_atom": -0.411, "energy_above_hull_meV_per_atom": 36, "cohesive_energy_eV_per_atom": 4.48, "band_gap_eV": 0.0, "states_at_fermi_level_per_eV_per_atom": 0.69, "unenhanced_sommerfeld_coefficient_mJ_per_K2_per_mol_of_atoms": 1.62, "density_g_per_cm3": 5.92, "volume_Å3_per_atom": 15.61, "magnetic_order": "ferromagnetic", "kind_of_order_is_decided_in_this_method": true, "net_moment_μB_per_formula_unit": 0.63, "dimensions_of_bonding": 3, "is_polar": false, "nearest_neighbours_Å": {"Ti–Ga": 2.66, "Ti–V": 2.72}, "neighbours": {"Ti1": "4 Ga at 2.66 Å, 4 V at 2.72 Å and 4 Ti at 3.02 Å [cuboctahedron]", "Ti2": "6 Ga (4 at 2.73 and 2 at 2.84 Å), 2 V at 2.79 Å and 6 Ti (2 at 2.93, 2 at 3.02 and 2 at 3.49 Å)", "V": "8 Ti (4 at 2.72 and 4 at 2.79 Å) and 4 Ga at 2.89 Å [cuboctahedron]", "Ga": "8 Ti (2 at 2.66, 4 at 2.73 and 2 at 2.84 Å), 2 V at 2.89 Å and 2 Ga at 3.19 Å"}, "shortest_distances_of_other_pairs_Å": {"V–V": 3.49}, "lowest_mixture_of_other_formulas": [{"formula": "Ti5Ga3", "space_group": "I4/mcm", "share_of_atoms": 0.667, "formation_energy_eV_per_atom": -0.507, "structure_is_from": "the Materials Project"}, {"formula": "V7Ga", "space_group": "F4_132", "share_of_atoms": 0.167, "formation_energy_eV_per_atom": -0.147, "structure_is_from": "our own calculations"}, {"formula": "Ti4VGa3", "space_group": "I4/mcm", "share_of_atoms": 0.167, "formation_energy_eV_per_atom": -0.49, "structure_is_by_analogy": true}], "energy_above_that_mixture_meV_per_atom": 34}, "notes_on_the_results": {"notes": ["The crystal lies 36 meV per atom above another structure of this formula, one built by analogy with a form of Ti₃NbAl₂, in space group P-3m1. That structure has a formation energy of −0.447 eV per atom and 15.5 Å³ per atom, and is listed with 6 atoms in its primitive cell. On its own mesh of k-points, that structure's gap is zero in r²SCAN.", "The relaxed crystal is itself among the listed phases, one from Alexandria."]}, "run_times": {"relaxation_and_ground_state": ["The learned potential PET-OMat, first guess at the structure, which DFT may not use (6 atoms): 10 s on 4 vCPUs (AMD EPYC).", "r²SCAN single point, 2 runs (6 atoms, spin-polarised): 17 s (96 k-points) and 1.9 min (480 k-points, light settings) on 4 vCPUs (AMD EPYC).", "r²SCAN relaxation, 3 runs (spin-polarised): from 10 s (6 atoms, 378 k-points, 6 steps) to 43 s (24 atoms, 112 k-points, 5 steps) on 16 vCPUs (AMD EPYC), summing to 71 s.", "r²SCAN single point, 6 runs (6 atoms): from 9 s (480 k-points, light settings) to 37 s (896 k-points, spin-polarised) on 4 vCPUs (AMD EPYC), summing to 2.2 min.", "r²SCAN single point, 9 runs (spin-polarised): from 9 s (12 atoms, 240 k-points, light settings) to 56 s (24 atoms, 224 k-points) on 16 vCPUs (AMD EPYC), summing to 3.0 min.", "r²SCAN single point with band energies (6 atoms, 896 k-points, bands at 364 k-points, spin-polarised): 17 s on 16 vCPUs (AMD EPYC).", "Together these used 89 vCPU-minutes."]}}